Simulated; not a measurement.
{"formula": "C13H20Br2N4Ni", "space_group": "P-1", "property": "magnetic ground state among collinear orders", "method": {"name": "r²SCAN+rVV10", "program": "dft", "known_error": "On insulators without a U in our tests, it told rightly whether a magnet has a net moment or is an antiferromagnet in 124 of 135, missed measured ordered moments by 0.4 μB on average, and gave an order to 9 of 22 that really have none. Its competing phases and elements may have used any of our builds. Put on one zero, their energies agreed within 0.13 meV per atom in nine of ten, but about one magnetic run in fifty ended in another state."}, "notes": ["The moments are spins alone, and a site's is that within a sphere whose radius is about 0.4 of its atom's shortest bond.", "A label such as N3 counts that element's sites, in the structure's order.", "This is the lowest state found from 17 collinear starts.", "Without a U, the gap in r²SCAN+rVV10 of a compound with moments on an open d shell can be several times too narrow."], "caution": "Some of these results are doubtful; see the notes after them.", "structure": {"cell": {"a": 8.224, "b": 8.171, "c": 13.741, "alpha": 85.96, "beta": 74.26, "gamma": 60.96}, "sites": [["N", "2i", 0.0117, 0.3009, 0.0913], ["N", "2i", 0.078, 0.7447, 0.6278], ["N", "2i", 0.1581, 0.7045, 0.881], ["N", "2i", 0.2377, 0.6011, 0.65], ["H", "2i", 0.0057, 0.9369, 0.7434], ["H", "2i", -0.0006, 0.8183, 0.1262], ["H", "2i", 0.0285, 0.5396, 0.7847], ["H", "2i", 0.0895, 0.2296, 0.5739], ["H", "2i", 0.1135, 0.034, 0.5123], ["H", "2i", 0.1549, -0.0114, 0.3322], ["H", "2i", 0.1882, 0.3914, 0.1205], ["H", "2i", 0.2352, 0.4456, 0.4372], ["H", "2i", 0.2485, 0.1435, 0.4511], ["H", "2i", 0.2719, 0.2123, 0.2614], ["H", "2i", 0.2841, 0.3774, 0.9462], ["H", "2i", 0.3075, 0.0559, 0.1668], ["H", "2i", 0.324, 0.2037, 0.859], ["H", "2i", 0.3161, 0.8494, 0.0385], ["H", "2i", 0.3832, 0.849, 0.9033], ["H", "2i", 0.3991, 0.1395, 0.9712], ["H", "2i", 0.3897, 0.7007, 0.4194], ["H", "2i", 0.4602, 0.2025, 0.6386], ["H", "2i", 0.4772, 0.6371, 0.963], ["H", "2i", 0.4662, 0.8019, 0.4953], ["Ni", "2i", 0.3582, 0.6294, 0.7488], ["C", "2i", 0.0243, 0.7773, 0.0483], ["C", "2i", 0.0539, 0.6999, 0.5417], ["C", "2i", 0.0678, 0.1082, 0.2945], ["C", "2i", 0.0895, 0.3426, 0.1635], ["C", "2i", 0.096, 0.2563, 0.9906], ["C", "2i", 0.1079, 0.1701, 0.5008], ["C", "2i", 0.1803, 0.7522, 0.9663], ["C", "2i", 0.2052, 0.5217, 0.5065], ["C", "2i", 0.1961, 0.1745, 0.2207], ["C", "2i", 0.2851, 0.2446, 0.9393], ["C", "2i", 0.316, 0.464, 0.576], ["C", "2i", 0.3489, 0.7737, 0.9675], ["C", "2i", 0.4903, 0.2811, 0.5749], ["Br", "2i", 0.357, 0.9187, 0.7015], ["Br", "2i", 0.3454, 0.6078, 0.2279]], "relaxed_in": "r²SCAN+rVV10", "starting_structure": "a measured one from the Crystallography Open Database"}, "values": {"magnetic_order": "ferromagnetic", "kind_of_order_is_decided_in_this_method": false, "net_moment_μB_per_formula_unit": 2.0, "magnetisation_T": 0.06, "site_moments_μB": {"N3": 0.04, "N4": 0.04, "Ni": 1.53, "Br1": 0.07, "Br2": 0.05}}, "ground_state": {"method": "r²SCAN+rVV10", "program": "dft", "energy_above_hull_meV_per_atom": 164}, "notes_on_the_results": {"notes": ["The lowest orders that were compared lie within 1 meV per magnetic atom of each other, so in this method the crystal would order only below about 10 K, if at all, unless other pairs of spins couple more strongly.", "Its volume ends 7% smaller than in the measured structure from which it began. The calculation leaves out thermal and zero-point expansion.", "The magnetic order is undecided, since the lowest states are too close to rank with confidence. One of them has opposed spins and no net moment, and the values are for another."]}}